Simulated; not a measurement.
{"formula": "TiW2Se2S4", "space_group": "P3m1", "property": "orbital make-up of the electronic states", "method": {"name": "r²SCAN+rVV10, with Löwdin's projections of the states", "program": "our DFT code", "known_error": "In our tests on 61 crystals, our DFT code and VASP agreed within 0.05 eV on a centre and 1 point on a share nine times in ten, but another choice of orbitals often changes a share by 10 to 60% of itself, and typically moves a centre by 0.1 eV, or by 0.3 for an early metal's d and 0.7 for a metal's p."}, "notes": ["Our DFT code projects the states on free atoms' orbitals, made orthogonal by Löwdin's method, and our own script averages over energy, so counts and shares are approximate.", "A shell's centre is the mean energy of the middle 80% of its filled states, over all its element's atoms, and its marks are the means around their 10% and 90% points. Its count includes its share of the bonds, so a formally empty shell has one too.", "Energies are from the Fermi level, and states are counted down to −17 eV. A shell may have gaps between its marks, so its centre is a mean and needn't be a level. Weight in a distant band can pull a mark far out, and the centre too.", "Densities of states are of both spins, and are converged to about 5%, except beside narrow peaks and in dips. Those at the Fermi level are averaged over about 0.1 eV, so beside a steep edge they take in its tail.", "The rest of the states lies in shells that aren't named, such as most elements' outer s, or in no orbital, as between the atoms. Most metals' empty p shells aren't projected on, so their neighbours' counts and shares take in part of that weight.", "These states are calculated without spin–orbit coupling, which would split Se 4p and W 5d."], "caution": "The crystal's structure or ground state is in some doubt; see the notes after the results.", "values": {"filled_shells": {"Ti 3d": {"electrons_per_atom": 2.8, "centre_eV": -2.55, "lower_mark_eV": -7.4, "upper_mark_eV": -0.8}, "W 5d": {"electrons_per_atom": 4.9, "centre_eV": -3.88, "lower_mark_eV": null, "upper_mark_eV": -1.2}, "Se 4p": {"electrons_per_atom": 4.4, "centre_eV": -2.91, "lower_mark_eV": -5.1, "upper_mark_eV": -1.0}, "S 3p": {"electrons_per_atom": 4.3, "centre_eV": -4.2, "lower_mark_eV": -6.6, "upper_mark_eV": -2.1}}, "states_at_the_fermi_level_per_eV_per_atom": 0.07, "mean_states_per_eV_per_atom_in_ranges_from_the_fermi_level": {"−1.5 to 0 eV": 0.4, "−0.3 to 0 eV": 0.05, "0 to 0.3 eV": 0.17, "0 to 1.5 eV": 0.19}, "shares_at_the_fermi_level_percent": {"Ti 3d": 60, "Se 4p": 17, "W 5d": 10, "S 3p": 5, "the rest": 9}, "states_at_the_fermi_level_per_eV_per_atom_of_its_element": {"Ti 3d": 0.38, "W 5d": 0.03, "Se 4p": 0.052, "S 3p": 0.008}}, "structure": {"cell": {"a": 3.255, "c": 19.455}, "sites": [["Ti", "1a", 0, 0, 0], ["W", "1a", 0, 0, 0.3545], ["W", "1b", "1/3", "2/3", 0.6717], ["Se", "1b", "1/3", "2/3", 0.0853], ["Se", "1b", "1/3", "2/3", 0.9146], ["S", "1a", 0, 0, 0.5929], ["S", "1a", 0, 0, 0.7506], ["S", "1b", "1/3", "2/3", 0.2756], ["S", "1b", "1/3", "2/3", 0.4334]], "relaxed_in": "r²SCAN+rVV10", "starting_structure": "a calculated one from the Alexandria database"}, "ground_state": {"method": "r²SCAN+rVV10", "program": "our DFT code", "energy_above_hull_meV_per_atom": 108, "magnetic_order": "none"}, "notes_on_the_results": {"notes": ["Part of W 5d lies far down, among the s bands, which pull its lower mark down to −9.4 eV, so that isn't given as a value.", "Within 1.5 eV of the Fermi level the density of states, per eV and atom and averaged over about 0.1 eV, is highest (1.07) at the lower end of that range. Within 1.5 eV of the Fermi level it is lowest (0.041) at −0.10 eV.", "The remaining notes are on the crystal's structure and ground state.", "The ground state's bands, in r²SCAN+rVV10, touch or overlap only slightly, and that functional can close a real gap."]}, "run_times": {"this_property": ["Our DFT code, r²SCAN+rVV10 single point with density of states (9 atoms, 507 k-points, 2,116-point k-mesh for the density of states): 29 s on 16 vCPUs (AMD EPYC)."]}}